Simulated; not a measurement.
{"formula": "ZrO2", "space_group": "Pbca", "property": "point defect", "of": {"defect": "F on O's site", "site": ["O", "8c", 0.1277, 0.7104, 0.3742]}, "method": {"name": "r²SCAN supercell at one k-point, searched from several starting structures in PBEsol, corrected for its size, and set against HSE06's band edges", "program": "VASP 6.6.1, with our DFT code for the band edges and the permittivity, and pydefect 0.10.1 for the correction"}, "notes": ["Charges from +1 to −1 were calculated, in a supercell of 96 atoms whose images lie 10.5 Å apart. There, at one mean-value k-point, away from Γ, VASP relaxed eleven defect structures with PBEsol, and then, with r²SCAN, the best at each charge that the defect held. A relaxation stops, often at its first step in the second functional, once it is predicted to gain under 4 meV more in the first or 8 meV in the second, and that gain is counted. One that runs out of steps may have up to 50 meV left. The size correction (after Kumagai and Oba) uses a static permittivity of 22 to 28 by axis. Of two sites it is on the one that is lowest at a charge of +1, by 0.43 eV in PBEsol. Its other charges were started only there, and on another site its levels may differ.", "The remaining notes are on the crystal's structure and ground state.", "The gap in r²SCAN is typically 20 to 30% too narrow, by our tests."], "caution": "Some of these results are doubtful; see the notes after them.", "values": {"host_band_gap_eV": 5.38, "stable_charges": [1, 0], "further_charges_may_be_stable": true, "transition_levels": [{"charges": "+1/0", "above_valence_band_eV": null, "below_conduction_band_eV": null}], "formation_energy_with_fermi_level_at_valence_band_top_eV": {"+1": -4.41, "0": null}, "formation_energy_with_fermi_level_in_mid_gap_eV": -1.72, "growth_for_these_energies": {"favours_the_defect": "most", "chemical_potentials_from_elements_at_0_K_eV": {"F": -4.95, "O": -5.38}, "in_equilibrium_with": ["solid ZrF₄ from the Materials Project", "solid ZrO (structure by analogy)"]}, "unpaired_electrons": {"+1": 0, "0": 1}}, "structure": {"cell": {"a": 5.099, "b": 10.092, "c": 5.27}, "sites": [["Zr", "8c", 0.247, 0.1156, 0.0342], ["O", "8c", 0.0021, 0.0222, 0.7388], ["O", "8c", 0.1277, 0.7104, 0.3742]], "relaxed_in": "r²SCAN", "starting_structure": "a calculated one from the Materials Project"}, "ground_state": {"method": "r²SCAN", "program": "our DFT code", "energy_above_hull_meV_per_atom": 13, "magnetic_order": "none"}, "notes_on_the_results": {"notes": ["Aligned by the mean electrostatic potential, HSE06's valence-band top lies 0.73 eV below r²SCAN's, and its conduction-band bottom 0.37 eV above r²SCAN's, whose gap is 4.27 eV with the supercell's settings. Unless it is said below, a deep level stays put while those edges move, so its depth changes by that edge's shift.", "It isn't known whether the defect can turn negative.", "At a charge of +1, it has 3 Zr at 2.17 to 2.34 Å and 1 O at 2.49 Å, where O had 3 Zr at 2.05 to 2.19 Å and 1 O at 2.54 Å. At a charge of 0 the defect has the localised electron. 51% of its orbital is on one Zr, with 16% in all on two more Zr nearby. The first Zr's 6 bonds to O, of 2.11 to 2.18 Å, change by between −0.03 and +0.08 Å, and its bond to F, of 2.17 Å, lengthens by 0.03 Å.", "The following capture's numbers are only for information, and aren't settled, since the energy of one of its two charges isn't. At a charge of 0 the defect can capture a hole from the valence-band top, which frees 5.02 eV. The atoms then move, by 1.2 amu^½ Å in mass-weighted distance, and give 0.62 eV to phonons, so the emission peaks at 4.39 eV. Of that relaxation, 0.25 eV is the correction for the cell's size, mostly for the ions' polarisation beyond it. The motion and its forces are only those within the cell. By the forces that set off that motion, the phonons' mean energy is 71 meV, and so the Huang–Rhys factor is 8.8. That makes the band 0.50 eV wide at half its height in the cold, and 0.53 eV at 300 K. The two states' parabolas cross 7.7 eV up, which is the classical barrier to capture without light. Any error in HSE06's gap passes into these energies.", "At a charge of −1 the extra electrons spread widely from each of the search's usual starting structures that settled in PBEsol, whose conduction band lies too low. So four distorted starting structures were relaxed again at a k-point where that band lies 0.28 eV higher. None gave a settled structure with those electrons localised in the gap. A DX centre isn't ruled out.", "At a charge of 0 the electron is loosely trapped. In our tests such ones came out up to 1.1 eV deeper than in HSE06, so that charge's energy and levels aren't settled.", "These numbers aren't settled, and are only for information. With the Fermi level at the valence-band top, the formation energy came out at 0.61 eV at a charge of 0. A localised carrier's energy is from an orbital of the distorted cell without it, and moves with its band edge from r²SCAN to HSE06. Counted from the valence-band top, the runs put the level (+1/0) at 5.02 eV.", "F₂ and O₂ are taken as no richer than at 1000 K and 1 bar, and all else is at 0 K. With the Fermi level less than 4.41 eV above the valence-band top its energy is below zero, so it would form until it had pushed the Fermi level back.", "Only the nearest neighbours are listed, so longer bonds may be left out. HSE06 often makes so wide a gap too narrow, by a few tenths of an eV or, in the widest, by over 2 eV, so levels may lie further from one edge or both than is given, and one just inside the true gap may be missed. The edges' error also passes into the formation energies of charged states, and of those with a shallow or localised carrier.", "The remaining notes are on the crystal's structure and ground state.", "The crystal lies 13 meV per atom above another structure of this formula, a measured one (COD 2300296) in space group P2_1/c."], "on_the_method": {"known_error": "Twenty donors' levels were 0.15 eV from measured ones on average, but the seven deeper than 0.1 eV were 0.4 off and the worst 1.4; formation energies were 0.5 eV off for Schottky and Frenkel pairs, nearly all in halides, and a like calculation of neutral oxygen vacancies was 0.8 eV off."}}, "run_times": {"this_property": ["Our DFT code, r²SCAN single point (24 atoms, 48 k-points): 15 s on 4 vCPUs (AMD EPYC).", "Our DFT code, HSE06 single point with band energies (24 atoms, 18 k-points, bands at 3 k-points): 66 s on 16 vCPUs (AMD EPYC).", "Our DFT code, r²SCAN single point with band energies (24 atoms, 64 k-points, bands at 4 k-points): 18 s on 4 vCPUs (AMD EPYC).", "Our DFT code, r²SCAN DFPT Γ-point phonons, permittivity and Born charges with their ground state (24 atoms, 48 k-points, further k-points of its own for the field's response): 71 s on 16 vCPUs (AMD EPYC).", "pydefect, finite-size charge corrections, 17 runs: 2 to 3 s each on 4 vCPUs (AMD EPYC), summing to 37 s.", "Its runs, timed or not, include those on the perfect crystal, and any on an element, but not those behind its hull of competing phases."]}}